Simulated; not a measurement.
{"stack_from_the_bottom_up": "C54 TiSi2(001) | about 3 O atoms per nm² | Mo(110)", "subject": "The electrical resistance and the adhesion of a join that holds foreign atoms, such as an etch, a precursor or the air leaves, as at the floor of a via in a chip's wiring.", "series": ["C54 TiSi2(001) | about 3 O atoms per nm² | another conductor (what changes is that conductor, and with it the match of the lattices)", "Mo(110) | about 3 O atoms per nm² | another conductor (what changes is that conductor, and with it the match of the lattices)", "O between C54 TiSi2(001) and Mo(110) (what changes is its amount)"], "method": {"structure": "Plane-wave PAW r²SCAN in our DFT code, at 0 K, with a smooth cutoff centred on 540 eV and no spin–orbit coupling. The slab has 117 atoms and 78 Å², with vacuum beyond it and a dipole correction. Its crystals share one plane lattice, at which each bulk was relaxed along the normal. Each lead's outer planes keep that bulk's spacing, and the upper ones move as one block. The rest was relaxed with 12 k-points in the plane and 0.2 eV of Gaussian smearing, without spin.", "search": "The learned potentials PET-MAD-XS and PET-MAD proposed forms, in 945 relaxations and short anneals. Those varied each crystal's translation and twin, the foreign atoms' places, those of a compound's unlike atoms, and the number of each lead's atoms at its face (by whole formula units), which come from or go to its bulk. 2 of 4 independent searches ended within 0.01 J/m² of PET-MAD's lowest. r²SCAN relaxed 14 forms, and the lowest that kept both leads' crystals whole is given. The faces, their orientation and the repeat were chosen, and the foreign atoms were kept at the join and from forming a gas's molecules, so their loss wasn't tried.", "resistance": "Landauer transmission at zero bias between two semi-infinite perfect crystals, from plane-wave PAW DFT in our DFT code, in r²SCAN, PBEsol and LAK (the meta-GGA of Lebeda, Aschebrock and Kümmel), all on one structure. The junction's potential comes from a slab of 232 atoms, with about 15 Å or more of each crystal, k-points that span 38 Å or more, a Gaussian smearing of 0.1 eV and no search for lower electronic states. Each crystal's potential comes from a bulk run of its own. The plane waves fade out smoothly around 540 eV in r²SCAN, 510 eV in PBEsol and 570 eV in LAK. The conductance per area, G, is averaged over the electrons' energies at 300 K, with the atoms at rest, and is summed over 62 inequivalent k-points in r²SCAN, on a fixed mesh of 12×10. With G₁ and G₂ the perfect crystals' ballistic conductances, the specific resistance is 1/G − (1/G₁ + 1/G₂)/2, a formula that takes the arriving electrons' directions to be randomised. 1 fΩ m² is 10⁻¹⁵ Ω m².", "adhesion": "The work of separation is the least that was found for a cut at the join, with the foreign atoms free to take any place on either face, so a fast crack may need more. The leads' atoms only relax after each such move, though that can rebuild a face. None comes from or goes to the bulk on parting, so the faces keep any vacancies of the join. The potentials relaxed 1,182 partings, and r²SCAN their best 6. Those came from two independent searches, whose works differed by 0.03 J/m² (1.5%). They tried other places for the foreign atoms only in cuts that ran among them or within about a plane of the nearest, though then from any depth, and only relaxed the other cuts. Each half keeps the stack's plane lattice, and was shaken and relaxed by r²SCAN, with no other search for reconstructions. The energies are single points with 24 k-points and 0.15 eV of smearing, extrapolated to none, each with a search for lower electronic states, which tries other magnetic orders in r²SCAN only. PBEsol and RPBE use r²SCAN's structures, scaled evenly to their own mean volume of the two leads."}, "checks_and_errors": {"resistance": "This method missed its lab check. On sharp joins of 27 pairs of elemental metals, the main method differed from the resistances measured in cold, mostly sputtered multilayers by a factor of 1.8 on average, with 16 too high, and several off by over threefold. A magnet counted by a quarter of the sum of its two spins' resistances. Without the 4 pairs that mix most in those samples the mean factor was 1.6. Where two pairs' measurements differ by over 75%, it ordered them rightly 83% of the time. Through a layer of h-BN it was many orders of magnitude under the one measurement, whose transferred sheet may not have been in clean contact. We found no usable measurement for a conducting liner, a residue or a compound's join. As a second code, SIESTA with TBtrans repeated 88 of our smaller junctions in PBEsol, on the same structures and by the same formula. Of those, 53 had a liner or residue, and 81 were drawn at random. It gave no result on 2 more. It hadn't finished 2 more. Our DFT code's whole resistance differed from SIESTA's by a median 1.9%, and by at most 17%.", "adhesion": "Works of adhesion missed our lab check, on 12 similar pairs, nearly all with Cu. Clean cells at 0 K differed from the measurements, most of which were made hot, by 99% of their size on average (10 too high).", "our_tests_of_these_stacks": "In 12 stacks, longer leads with refined k-points moved the resistance by under 4%, but by 9% through graphene. In eight, denser k-points moved the work by under 1%. The structure is far less sure. Nearly tied forms have differed twofold in resistance. In ten such joins a repeat of 1.6 to 2 times the area, with nearly the same amount, changed the resistance by a median 11% and by up to 33%. It changed the work by a median 11% and by up to 43%, except that the weakest join's doubled. Those changes include any misses of the searches. In 12 drawn at random, a search of twice the effort from another seed ended over 0.01 J/m² lower twice and higher twice, by up to 0.09 J/m² (about 4% of a typical work). ", "limits": "A join with foreign atoms is in the lowest form that was found with the conductors' faces free to rearrange, and not as a process would leave it. Leads of one conductor are aligned or twinned, so their clean join has no ordinary grain boundary and little or no resistance, whereas two conductors' has its own. The repeat is too small for wide islands. Semilocal functionals can make an oxide or a halide conduct too well."}, "layers_in_r²SCAN": {"lower TiSi2": {"crystal": "C54", "axes_of_its_indices_A": [4.8, 8.2, 8.5], "surface_cells": 4, "principal_strains_in_the_plane_percent": [1.0, -1.9], "strain_along_the_normal_percent": 0.0}, "O": {"atoms": {"O": 2}, "atoms_per_nm2": 2.6, "range_of_their_heights_A": 0.49}, "upper Mo": {"crystal": "bcc", "surface_cells": 11, "principal_strains_in_the_plane_percent": [2.0, -1.0], "strain_along_the_normal_percent": -0.5, "least_angle_between_its_closest_rows_and_those_of_the_crystal_below_deg": 13}, "atoms_added_to_the_lower_and_the_upper_lead's_perfect_face": [0, 0]}, "resistance": {"by_method": {"r²SCAN": {"specific_resistance_fOhm_m2": 2.15, "conductance_per_fOhm_m2": 0.2841, "perfect_crystal's_ballistic_conductance_per_fOhm_m2": {"lower TiSi2": 0.532, "upper Mo": 1.15}, "percent_of_channels_reflected": {"lower TiSi2": 46.6, "upper Mo": 75.3}, "percent_that_must_reflect_for_want_of_a_channel_at_the_same_wavevector_of_this_cell": {"lower TiSi2": 0.0, "upper Mo": 54.0}, "change_in_the_resistance_on_every_other_k_point_percent": 2.1}, "PBEsol": {"specific_resistance_fOhm_m2": 2.09, "conductance_per_fOhm_m2": 0.2894, "perfect_crystal's_ballistic_conductance_per_fOhm_m2": {"lower TiSi2": 0.531, "upper Mo": 1.19}, "percent_of_channels_reflected": {"lower TiSi2": 45.5, "upper Mo": 75.7}, "percent_that_must_reflect_for_want_of_a_channel_at_the_same_wavevector_of_this_cell": {"lower TiSi2": 0.0, "upper Mo": 55.0}, "change_in_the_resistance_on_every_other_k_point_percent": 0.7}, "LAK": {"specific_resistance_fOhm_m2": 2.18, "conductance_per_fOhm_m2": 0.28, "perfect_crystal's_ballistic_conductance_per_fOhm_m2": {"lower TiSi2": 0.534, "upper Mo": 1.1}, "percent_of_channels_reflected": {"lower TiSi2": 47.6, "upper Mo": 74.5}, "percent_that_must_reflect_for_want_of_a_channel_at_the_same_wavevector_of_this_cell": {"lower TiSi2": 0.0, "upper Mo": 51.0}, "change_in_the_resistance_on_every_other_k_point_percent": 3.3}}, "range_across_methods_as_percent_of_their_mean": 4.2, "what_it_adds_to_a_via_of_10_by_10_nm_in_r²SCAN_ohm": 21.5}, "adhesion": {"the weakest cut": {"work_of_separation_J_m2": {"r²SCAN": 2.17, "PBEsol": 2.46, "RPBE": 1.71}, "O_atoms_on_each_half": {"lower": 0, "upper": 2}, "outer_layers_of_each_relaxed_half_ending_at_its_face": {"lower": "8 Si + 4 Ti / 8 Si + 4 Ti", "upper": "11 Mo / 7 Si + 4 Ti / 2 O + 1 Si"}, "work_functions_of_the_parted_faces_in_r²SCAN_eV": {"lower half": 3.69, "upper half": 4.23}}}, "other_low_forms": [{"r²SCAN_energy_over_the_given_form_J_m2": 0.032, "r²SCAN_specific_resistance_fOhm_m2": 2.48}, {"r²SCAN_energy_over_the_given_form_J_m2": 0.043, "atoms_added_to_the_lower_and_the_upper_lead's_perfect_face": [-3, 0], "r²SCAN_specific_resistance_fOhm_m2": 2.2}], "with_copper_for_comparison": {"Cu(111) | about 3 O atoms per nm² | Cu(111)": {"specific_resistance_fOhm_m2": {"r²SCAN": 0.345, "PBEsol": 0.337, "LAK": 0.352}, "work_of_separation_J_m2": {"r²SCAN": 2.54, "PBEsol": 2.65, "RPBE": 1.66}}}, "bonds_and_charges_in_r²SCAN": {"O": {"its_atoms": {"O": {"atoms": 2, "mean_bader_charge_e": -1.61}}, "their_neighbours": {"O-O": {"shortest_A": 2.44}, "O-Si": {"shortest_A": 1.73, "within_2.12_A": {"for_each_atom": 1.5, "mean_A": 1.74}}, "O-Ti": {"shortest_A": 2.0, "within_2.53_A": {"for_each_atom": 2.5, "mean_A": 2.12}}, "O-Mo": {"shortest_A": 2.93}}, "the_leads'_atoms_that_it_touches_beyond_that_range": {"Si": {"atoms": 2, "mean_bader_charge_e": 0.61}, "Ti": {"atoms": 5, "mean_bader_charge_e": 1.32}}}, "the leads' deeper relaxed planes": {"lower TiSi2": {"Si": {"atoms": 15, "mean_bader_charge_e": -0.62}, "Ti": {"atoms": 6, "mean_bader_charge_e": 1.25}}, "upper Mo": {"Mo": {"atoms": 22, "mean_bader_charge_e": 0.02}}}, "net_bader_charge_e_per_nm2": {"O": -4.1}}, "notes": ["From the bottom up, the repeat's layers of atoms around the O are 8 Si + 4 Ti / 8 Si + 4 Ti / 8 Si + 4 Ti + 2 O (over 1.4 Å) / 11 Mo, with 2.1, 2.3 and 2.3 Å between their mean heights. The plane there that the fewest bonds between the leads' atoms cross has 90% as many as in the lower crystal, counting a bond as fading from 2.8 to 3.12 Å.", "r²SCAN found moments of up to 0.6 μB in the lower half, counting the slab's far faces. The other methods' single points lost them, so those moments may be an artefact of r²SCAN."], "structure": {"about": "The relaxed slab. Its first 24 atoms and its next 22 are perfect crystal, which the lower and the upper lead continue.", "cell_A": [[8.2254, 0.0, 0.0], [0.3277, 9.4739, 0.0], [0.0, 0.0, 33.0]], "atoms_A": [["Si", 5.824, 9.444, 8.63], ["Si", 1.466, 2.339, 8.63], ["Si", 5.661, 4.707, 8.63], ["Si", 1.63, 7.076, 8.63], ["Si", 2.729, 0.03, 8.63], ["Si", 6.923, 2.398, 8.63], ["Si", 2.893, 4.767, 8.63], ["Si", 7.087, 7.135, 8.63], ["Ti", 4.195, 2.368, 8.623], ["Ti", 0.164, 4.737, 8.623], ["Ti", 4.359, 7.105, 8.623], ["Ti", 0.0, 0.0, 8.623], ["Si", 5.072, 8.319, 6.5], ["Si", 0.713, 1.214, 6.5], ["Si", 4.908, 3.582, 6.5], ["Si", 0.877, 5.951, 6.5], ["Si", 3.481, 1.155, 6.5], ["Si", 7.676, 3.523, 6.5], ["Si", 3.645, 5.892, 6.5], ["Si", 7.84, 8.26, 6.5], ["Ti", 6.21, 1.184, 6.507], ["Ti", 2.179, 3.553, 6.507], ["Ti", 6.374, 5.921, 6.507], ["Ti", 2.343, 8.29, 6.507], ["Mo", 5.658, 3.508, 24.183], ["Mo", 4.821, 0.925, 24.183], ["Mo", 4.312, 7.815, 24.183], ["Mo", 3.474, 5.231, 24.183], ["Mo", 2.637, 2.647, 24.183], ["Mo", 1.8, 0.063, 24.183], ["Mo", 1.291, 6.954, 24.183], ["Mo", 0.454, 4.37, 24.183], ["Mo", 7.842, 1.786, 24.183], ["Mo", 7.332, 8.676, 24.183], ["Mo", 6.495, 6.092, 24.183], ["Mo", 7.169, 3.939, 26.399], ["Mo", 6.331, 1.355, 26.399], ["Mo", 5.822, 8.245, 26.399], ["Mo", 4.985, 5.662, 26.399], ["Mo", 4.148, 3.078, 26.399], ["Mo", 3.311, 0.494, 26.399], ["Mo", 2.801, 7.384, 26.399], ["Mo", 1.964, 4.8, 26.399], ["Mo", 1.127, 2.217, 26.399], ["Mo", 0.617, 9.107, 26.399], ["Mo", 8.006, 6.523, 26.399], ["Si", 2.962, 5.502, 15.583], ["Si", 6.636, 6.351, 15.539], ["Si", 1.934, 0.045, 15.606], ["Si", 6.699, 2.614, 15.474], ["Si", 1.159, 7.196, 15.401], ["Si", 4.798, 0.826, 15.673], ["Si", 0.637, 2.055, 14.827], ["Si", 5.142, 4.421, 15.173], ["Ti", 4.345, 7.605, 15.113], ["Ti", 7.836, 9.435, 15.184], ["Ti", 2.847, 2.988, 15.058], ["Ti", 0.325, 4.631, 15.216], ["Si", 3.499, 8.177, 12.803], ["Si", 7.51, 1.095, 12.832], ["Si", 3.645, 3.705, 12.783], ["Si", 7.638, 5.887, 13.052], ["Si", 0.856, 8.246, 13.084], ["Si", 4.947, 1.375, 12.746], ["Si", 0.952, 3.579, 12.936], ["Si", 5.09, 5.973, 13.002], ["Ti", 2.117, 1.052, 13.028], ["Ti", 6.322, 3.573, 12.97], ["Ti", 2.204, 5.909, 13.099], ["Ti", 6.337, 8.318, 12.927], ["Si", 2.933, 7.083, 10.781], ["Si", 6.838, -0.007, 10.754], ["Si", 2.84, 2.392, 10.821], ["Si", 7.038, 4.813, 10.827], ["Si", 1.674, 9.373, 10.826], ["Si", 5.628, 2.444, 10.695], ["Si", 1.557, 4.743, 10.816], ["Si", 5.714, 7.052, 10.794], ["Ti", 4.106, -0.002, 10.798], ["Ti", 0.109, 2.36, 10.821], ["Ti", 4.302, 4.79, 10.738], ["Ti", 8.448, 7.092, 10.825], ["Mo", 1.094, 2.211, 17.384], ["Mo", 0.696, 9.082, 17.592], ["Mo", 8.045, 6.574, 17.555], ["Mo", 7.125, 4.008, 17.557], ["Mo", 6.326, 1.345, 17.608], ["Mo", 5.887, 8.214, 17.547], ["Mo", 4.967, 5.687, 17.533], ["Mo", 4.162, 3.13, 17.471], ["Mo", 3.343, 0.507, 17.561], ["Mo", 2.822, 7.358, 17.521], ["Mo", 1.909, 4.744, 17.634], ["Mo", 2.632, 2.641, 19.714], ["Mo", 1.799, 0.068, 19.757], ["Mo", 1.309, 6.945, 19.778], ["Mo", 0.427, 4.364, 19.756], ["Mo", 7.854, 1.792, 19.735], ["Mo", 7.325, 8.677, 19.759], ["Mo", 6.491, 6.098, 19.766], ["Mo", 5.644, 3.514, 19.747], ["Mo", 4.826, 0.939, 19.762], ["Mo", 4.325, 7.827, 19.74], ["Mo", 3.48, 5.227, 19.747], ["Mo", 4.143, 3.082, 21.953], ["Mo", 3.309, 0.498, 21.964], ["Mo", 2.805, 7.382, 21.961], ["Mo", 1.969, 4.789, 21.967], ["Mo", 1.125, 2.217, 21.956], ["Mo", 0.617, 9.111, 21.962], ["Mo", 8.007, 6.524, 21.964], ["Mo", 7.166, 3.942, 21.958], ["Mo", 6.332, 1.36, 21.959], ["Mo", 5.822, 8.25, 21.963], ["Mo", 4.982, 5.668, 21.956], ["O", 5.837, 9.021, 14.734], ["O", 4.017, 1.411, 14.242]]}, "run_times": ["r²SCAN relaxation of a bulk crystal, in our DFT code (6 atoms): 31 s on 16 vCPUs (AMD EPYC).", "r²SCAN relaxation of a bulk crystal, in our DFT code (1 atoms): 4 s on 8 vCPUs (AMD EPYC).", "r²SCAN relaxation of the bulk crystals on their common plane lattice, in our DFT code (6 atoms): 53 s on 16 vCPUs (AMD EPYC).", "search for the stack's forms with the learned potentials PET-MAD-XS and PET-MAD, 4 runs (117 atoms): 1,222 to 2,536 s each on 16 vCPUs (AMD EPYC, Intel Xeon).", "r²SCAN relaxation of the stack, in our DFT code, 14 runs (114 to 117 atoms): 578 to 1,892 s each on 16 vCPUs (AMD EPYC, Intel Xeon, Intel Xeon 6975P-C, Intel Xeon Platinum 8488C).", "r²SCAN single point of a strained bulk crystal, in our DFT code, 2 runs (1 to 6 atoms): 31 to 200 s each on 16 vCPUs (AMD EPYC, Intel Xeon).", "r²SCAN single point, in our DFT code, 3 runs (114 to 117 atoms): 1,561 to 4,008 s each on 32 vCPUs (AMD EPYC, AMD EPYC 9755, Intel Xeon).", "search for the weakest cut with the learned potentials PET-MAD-XS and PET-MAD, 2 runs (117 atoms): 248 to 391 s each on 16 vCPUs (AMD EPYC, Intel Xeon).", "r²SCAN relaxation of one of the parted halves, in our DFT code, 13 runs (48 to 69 atoms): 72 to 469 s each on 16 vCPUs (AMD EPYC, AMD EPYC 9755, Intel Xeon, Intel Xeon 6975P-C).", "r²SCAN single point, in our DFT code, 3 runs (48 to 69 atoms): 1,232 to 2,736 s each on 16 vCPUs (AMD EPYC 9755, Intel Xeon).", "PBEsol relaxation of a bulk crystal, in our DFT code (6 atoms): 34 s on 16 vCPUs (AMD EPYC).", "PBEsol relaxation of a bulk crystal, in our DFT code (1 atoms): 7 s on 8 vCPUs (AMD EPYC).", "PBEsol single point, in our DFT code, 2 runs (48 to 69 atoms): 118 to 436 s each on 16 vCPUs (AMD EPYC).", "RPBE relaxation of a bulk crystal, in our DFT code (6 atoms): 42 s on 16 vCPUs (AMD EPYC).", "RPBE relaxation of a bulk crystal, in our DFT code (1 atoms): 6 s on 8 vCPUs (AMD EPYC).", "RPBE single point, in our DFT code, 2 runs (48 to 69 atoms): 1,353 to 1,394 s each on 16 vCPUs (Intel Xeon).", "PBEsol single point, in our DFT code (117 atoms): 34 s on one H100.", "RPBE single point, in our DFT code (117 atoms): 41 s on one H100.", "r²SCAN transmission in our DFT code, 3 runs (229 to 232 atoms): 123 to 130 s each on one H100.", "PBEsol transmission in our DFT code (232 atoms): 112 s on one H100.", "LAK transmission in our DFT code (232 atoms): 137 s on one H100."]}